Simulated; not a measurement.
{"material": "amorphous SiO₂/largely crystalline HfO₂ with an oxide layer of In, at 10.9×10¹⁴ cations/cm²", "family": "thinner and thicker dipole layers between amorphous silica and largely crystalline hafnia", "design": {"dopant": "In", "codopant": null, "share": 50, "cations": 12}, "added_cations_1e14_per_cm2": {"In": 10.88}, "method": "Learned potentials made this structure. NEP89 quenched the two films, and PET-MAD relaxed them, and then, with every mass set to 25 u, melted the middle of the stack at 5000 K, held it at 3200 K for 4.5 ps, cooled it to 1400 K in 9 ps and then to 100 K, and relaxed it. r²SCAN at 500 eV (PAW, Γ point, dipole correction) then relaxed it for up to 12 steps, towards 0.12 eV/Å. Atoms tagged 0 stayed where the potentials put them, and those tagged 2 moved as one body. The undoped stacks' and crystalline oxides' values were calculated beforehand in the DFT code, with the same PAW files. A threshold shift is the vacuum step of a blank, which is the same stack with a layer of HfO₂, less this stack's. The blank's layer has as many cations as this one. What HSE06 adds to the blank is taken from a blank with eight. No cell was tested for whether bonds still join the silica to the hafnia.", "check_against_measurements": "At this dose the method failed its check. With La, Al and Y, mean shifts from the blank were 0.37 V off, where predicting no shift gives 0.29, though the three came out in the measured order. From the stack with no layer, which wasn't the check's zero, they were 0.20 V off. The measured values were interpolated or scaled from other doses, and the other elements and quantities are unchecked at this one. No measured shift was compared for In.", "limits": "There is no silicon channel, gate metal or fixed charge, and the layer was put at the interface by hand. The potentials have no explicit long-range electrostatics. PET-MAD's energies favour large dipoles more than r²SCAN's do, so it probably exaggerates differences between layers. The slab's free faces can set its gap. The melt's height is fixed by an assumed volume for each oxide, which the added thickness mostly repeats.", "note": "This is one small glass. Its step scatters from glass to glass by 0.6 to 1.2 V, depending on the layer, so only the mean of many is a prediction. A state's shares are as the DFT code divides it among the atoms, and another division would give other shares.", "zero_of_the_shifts": "The blank only adds HfO₂ to HfO₂, which should shift nothing, yet its vacuum step lies 0.41 ± 0.05 V from that of the stack with no layer, for an unknown cause. So the zero of these shifts is unsure by about that much, and those from the blank were mostly more negative than the measured ones. This layer's mean shift is negative from the blank and positive from the stack with no layer, so the calculation doesn't show which way it moves a threshold.", "threshold_shift_of_all_cells_V": {"mean": -0.212, "standard_error": 0.07, "cells": 126, "mean_from_the_stack_with_no_layer": 0.197}, "r2SCAN": {"vacuum_step_hafnia_less_silica_eV": -1.139, "slab_gap_eV": 2.839, "highest_filled_state_shares": {"O": 0.96, "Si": 0.0, "Hf": 0.03, "In": 0.01}, "lowest_empty_state_shares": {"O": 0.55, "Si": 0.02, "Hf": 0.02, "In": 0.41}, "threshold_shift_V": -0.604, "largest_force_left_eV_per_angstrom": 0.926, "dopants": {"In": {"effective_coordination_number": 4.72, "oxygen_bond_angstrom": 2.128, "share_of_its_oxygens_on_Si": 0.38, "share_of_its_oxygens_on_Hf": 0.54}}, "Si_O_Si_bridges": 41, "oxygens_on_one_Si": 14, "O_O_bonds": 0}, "structure_from_the_learned_potentials": {"cell_angstrom": [10.5, 10.5, 30.0], "elements": "O O O O Si O O Si Si Si O O Si O O O O Si Si O O O O O Si Si O Si O O O O O Si Si Si O Si Si Si Si O O O O O O Si O O O O O O O O O O Si Si Si O O Si O O Si O O O Si O O O O O Hf O O Hf O O O O Hf O O O O O O O Hf O Hf O Hf O O Hf O O Hf Hf Hf Hf O Hf Hf O O Hf O O Hf O O O O O O Hf Hf O Hf O O O O O Hf Hf Hf O O Hf O Hf O O Hf O O O In In O In O O O In O In O O In In O In O O O O In In In O O O O O In O", "tags": "101101000001100010010001011001010111111110001101100101011110111010010001211112222122122111112211122211121112211212122121211121121212222212211222111111111111111111111111111111", "positions_angstrom": [[2.726, 6.226, 10.145], [8.428, 9.501, 7.274], [1.108, 2.522, 9.591], [3.254, 6.475, 15.446], [6.46, 1.243, 5.797], [8.679, 9.178, 11.836], [7.334, 5.438, 5.514], [0.918, 10.482, 6.312], [5.293, 10.36, 8.042], [8.407, 6.592, 5.973], [3.147, 2.494, 5.88], [9.555, 5.912, 12.673], [7.47, 9.454, 10.844], [2.041, 4.934, 5.851], [6.105, 4.55, 7.764], [6.341, 0.931, 7.39], [5.203, 0.126, 9.632], [0.314, 2.493, 8.124], [7.405, 8.448, 7.969], [2.177, 10.127, 9.77], [0.814, 1.424, 7.034], [8.409, 8.034, 5.142], [5.873, 8.886, 7.581], [4.982, 5.232, 9.97], [0.693, 5.272, 6.718], [4.749, 8.719, 12.344], [3.575, 1.616, 10.91], [3.574, 0.929, 5.926], [9.287, 2.164, 8.517], [5.301, 2.681, 9.323], [3.861, 0.274, 7.401], [3.466, 9.704, 12.004], [2.281, 0.068, 5.414], [0.852, 9.48, 9.125], [2.204, 9.588, 17.336], [0.414, 5.269, 12.047], [3.919, 4.636, 12.247], [1.265, 6.438, 9.538], [9.077, 1.131, 9.791], [8.692, 0.878, 15.596], [2.676, 0.308, 11.144], [7.872, 6.982, 7.465], [10.147, 10.115, 5.363], [5.003, 0.852, 5.128], [6.099, 9.322, 11.686], [0.69, 7.99, 9.817], [0.218, 3.897, 7.383], [5.146, 1.569, 10.458], [0.96, 8.923, 13.268], [9.927, 5.966, 5.947], [1.153, 6.205, 7.946], [4.5, 7.214, 11.782], [7.592, 0.254, 5.137], [1.098, 9.873, 18.558], [3.555, 4.084, 7.891], [7.666, 0.452, 10.144], [1.553, 6.278, 12.617], [5.95, 1.932, 11.796], [0.618, 2.368, 11.18], [6.264, 4.364, 6.132], [3.981, 5.799, 11.137], [10.1, 10.378, 9.548], [0.254, 5.529, 10.406], [4.898, 4.13, 8.805], [9.561, 1.957, 11.102], [6.743, 2.852, 5.683], [3.355, 4.049, 6.266], [0.772, 3.67, 12.124], [0.94, 9.397, 7.516], [4.732, 4.597, 5.577], [8.635, 9.6, 5.665], [7.502, 8.431, 9.576], [4.548, 9.496, 23.057], [3.758, 9.65, 19.519], [7.253, 5.523, 15.937], [6.084, 0.804, 20.275], [2.254, 6.023, 17.22], [7.317, 0.75, 24.817], [2.019, 9.494, 22.851], [0.777, 2.496, 24.439], [7.316, 7.752, 24.829], [8.371, 5.845, 19.162], [7.316, 4.245, 24.823], [4.873, 4.25, 24.866], [4.603, 0.867, 18.791], [4.873, 7.744, 24.868], [4.552, 2.498, 23.052], [8.166, 7.723, 21.143], [8.491, 0.684, 21.254], [8.402, 4.196, 21.288], [6.133, 3.88, 20.155], [0.674, 0.728, 20.727], [6.022, 2.497, 24.446], [9.795, 9.496, 23.06], [4.415, 4.386, 19.252], [6.202, 8.574, 19.281], [7.343, 2.413, 20.765], [4.874, 0.749, 24.868], [7.268, 6.005, 22.868], [6.02, 9.496, 24.449], [5.339, 6.202, 20.235], [3.2, 7.752, 21.109], [9.962, 0.819, 19.103], [0.771, 5.997, 24.442], [1.944, 2.52, 20.685], [2.029, 9.623, 20.688], [0.729, 2.457, 18.818], [3.433, 7.747, 23.337], [6.016, 5.998, 24.449], [4.602, 5.84, 17.702], [3.232, 4.257, 21.173], [8.68, 7.748, 23.35], [5.926, 0.227, 17.429], [7.266, 9.498, 22.864], [7.2, 5.8, 20.744], [4.55, 5.999, 23.049], [10.129, 4.25, 24.87], [3.225, 0.386, 17.27], [2.07, 7.75, 24.815], [5.196, 2.96, 17.67], [9.796, 6.0, 23.056], [1.649, 6.04, 20.757], [7.287, 9.594, 20.728], [3.119, 0.812, 21.286], [3.436, 4.248, 23.334], [8.845, 7.841, 17.324], [8.605, 9.688, 19.14], [2.023, 2.499, 22.851], [1.782, 1.994, 15.232], [2.07, 4.244, 24.808], [4.305, 7.646, 19.256], [3.438, 0.747, 23.334], [8.684, 4.249, 23.349], [10.13, 0.748, 24.868], [9.799, 2.5, 23.056], [0.775, 9.494, 24.441], [0.666, 7.904, 20.672], [8.687, 0.748, 23.346], [2.07, 0.745, 24.805], [2.929, 5.924, 19.266], [7.22, 9.058, 17.459], [2.02, 6.003, 22.855], [10.127, 7.745, 24.873], [7.272, 2.503, 22.862], [9.211, 6.028, 16.406], [5.53, 10.186, 15.268], [7.746, 10.023, 15.689], [0.573, 2.782, 16.682], [2.368, 4.032, 17.017], [0.682, 6.391, 15.896], [4.87, 8.708, 13.95], [5.283, 6.283, 15.72], [9.648, 1.011, 16.976], [9.787, 4.227, 19.197], [4.596, 1.419, 14.586], [9.666, 0.838, 14.342], [6.781, 3.566, 16.396], [4.96, 3.084, 13.168], [2.832, 8.09, 17.742], [10.1, 7.86, 12.144], [5.085, 4.079, 15.038], [9.479, 4.058, 17.049], [7.651, 2.089, 15.418], [0.546, 6.031, 18.693], [1.076, 0.248, 14.305], [3.673, 2.632, 16.051], [1.81, 7.432, 14.405], [1.396, 1.06, 11.914], [0.681, 4.252, 20.797], [5.815, 8.188, 16.432], [8.611, 2.378, 19.247], [1.652, 9.355, 15.824], [9.667, 7.62, 19.249], [3.458, 2.517, 19.321]]}, "structure_after_r2SCAN": {"cell_angstrom": [10.5, 10.5, 30.0], "elements": "O O O O Si O O Si Si Si O O Si O O O O Si Si O O O O O Si Si O Si O O O O O Si Si Si O Si Si Si Si O O O O O O Si O O O O O O O O O O Si Si Si O O Si O O Si O O O Si O O O O O Hf O O Hf O O O O Hf O O O O O O O Hf O Hf O Hf O O Hf O O Hf Hf Hf Hf O Hf Hf O O Hf O O Hf O O O O O O Hf Hf O Hf O O O O O Hf Hf Hf O O Hf O Hf O O Hf O O O In In O In O O O In O In O O In In O In O O O O In In In O O O O O In O", "tags": "101101000001100010010001011001010111111110001101100101011110111010010001211112222122122111112211122211121112211212122121211121121212222212211222111111111111111111111111111111", "positions_angstrom": [[2.722, 6.389, 10.108], [8.428, 9.501, 7.274], [1.115, 2.478, 9.584], [2.963, 6.358, 15.069], [6.46, 1.243, 5.797], [8.561, 9.198, 11.87], [7.334, 5.438, 5.514], [0.918, 10.482, 6.312], [5.293, 10.36, 8.042], [8.407, 6.592, 5.973], [3.147, 2.494, 5.88], [9.321, 5.774, 12.37], [7.396, 9.464, 10.827], [2.041, 4.934, 5.851], [6.105, 4.55, 7.764], [6.341, 0.931, 7.39], [5.178, 0.098, 9.623], [0.314, 2.493, 8.124], [7.405, 8.448, 7.969], [2.148, 10.009, 9.82], [0.814, 1.424, 7.034], [8.409, 8.034, 5.142], [5.873, 8.886, 7.581], [4.958, 5.254, 9.951], [0.693, 5.272, 6.718], [4.73, 8.646, 12.39], [3.565, 1.502, 10.981], [3.574, 0.929, 5.926], [9.287, 2.164, 8.517], [5.208, 2.658, 9.316], [3.861, 0.274, 7.401], [3.405, 9.589, 12.079], [2.281, 0.068, 5.414], [0.81, 9.438, 9.124], [1.908, 9.428, 16.982], [0.263, 5.171, 11.901], [3.654, 4.555, 12.061], [1.242, 6.424, 9.52], [9.048, 1.104, 9.76], [8.329, 0.631, 15.348], [2.644, 0.196, 11.192], [7.872, 6.982, 7.465], [10.147, 10.115, 5.363], [5.003, 0.852, 5.128], [6.003, 9.289, 11.622], [0.535, 7.934, 9.781], [0.218, 3.897, 7.383], [5.119, 1.53, 10.442], [0.764, 8.884, 12.906], [9.927, 5.966, 5.947], [1.153, 6.205, 7.946], [4.48, 7.116, 11.893], [7.592, 0.254, 5.137], [0.841, 9.721, 18.23], [3.555, 4.084, 7.891], [7.621, 0.446, 10.098], [1.307, 6.266, 12.455], [5.955, 1.931, 11.744], [0.587, 2.313, 11.15], [6.264, 4.364, 6.132], [3.912, 5.802, 11.087], [10.064, 10.345, 9.535], [0.284, 5.358, 10.249], [4.898, 4.13, 8.805], [9.533, 1.905, 11.079], [6.743, 2.852, 5.683], [3.355, 4.049, 6.266], [0.682, 3.605, 12.109], [0.94, 9.397, 7.516], [4.732, 4.597, 5.577], [8.635, 9.6, 5.665], [7.507, 8.419, 9.577], [4.337, 9.279, 22.628], [3.517, 9.348, 19.045], [6.98, 5.379, 15.398], [5.843, 0.597, 19.928], [1.928, 5.797, 16.83], [7.106, 0.533, 24.387], [1.808, 9.277, 22.421], [0.566, 2.28, 24.01], [7.106, 7.535, 24.399], [8.046, 5.619, 18.734], [7.106, 4.028, 24.393], [4.663, 4.033, 24.436], [4.28, 0.644, 18.533], [4.662, 7.527, 24.438], [4.341, 2.282, 22.622], [7.97, 7.496, 20.739], [8.325, 0.506, 20.793], [8.177, 3.996, 20.847], [5.832, 3.682, 19.855], [0.477, 0.536, 20.389], [5.811, 2.28, 24.016], [9.584, 9.279, 22.63], [4.129, 4.166, 18.882], [5.975, 8.411, 19.062], [7.065, 2.215, 20.351], [4.664, 0.532, 24.438], [7.057, 5.788, 22.438], [5.81, 9.279, 24.019], [5.098, 5.995, 19.655], [2.939, 7.536, 20.73], [9.658, 0.605, 18.862], [0.561, 5.78, 24.012], [1.654, 2.318, 20.281], [1.842, 9.346, 20.265], [0.37, 2.267, 18.46], [3.223, 7.53, 22.907], [5.805, 5.781, 24.019], [4.176, 5.438, 17.209], [3.02, 4.036, 20.753], [8.47, 7.531, 22.921], [5.644, -0.035, 17.15], [7.056, 9.281, 22.434], [6.909, 5.589, 20.328], [4.34, 5.782, 22.619], [9.918, 4.034, 24.44], [2.973, 0.192, 16.905], [1.859, 7.533, 24.385], [4.956, 2.729, 17.356], [9.586, 5.783, 22.626], [1.437, 5.893, 20.355], [7.065, 9.398, 20.367], [2.978, 0.586, 20.785], [3.226, 4.031, 22.904], [8.58, 7.632, 16.945], [8.343, 9.456, 18.747], [1.813, 2.282, 22.421], [1.453, 1.778, 14.961], [1.859, 4.027, 24.378], [4.191, 7.407, 18.523], [3.228, 0.53, 22.904], [8.474, 4.032, 22.919], [9.919, 0.531, 24.439], [9.588, 2.284, 22.626], [0.564, 9.277, 24.011], [0.414, 7.708, 20.235], [8.476, 0.531, 22.916], [1.859, 0.528, 24.375], [2.668, 5.748, 18.846], [6.923, 8.799, 17.186], [1.81, 5.786, 22.426], [9.917, 7.528, 24.443], [7.061, 2.286, 22.432], [8.906, 5.852, 15.976], [5.382, 10.448, 15.047], [7.461, 9.718, 15.388], [0.147, 2.564, 16.311], [1.913, 3.823, 16.628], [0.365, 6.225, 15.51], [4.979, 8.666, 13.991], [4.977, 6.086, 15.336], [9.291, 0.789, 16.692], [9.499, 4.034, 18.85], [4.173, 1.361, 14.222], [9.26, 0.816, 14.079], [6.566, 3.444, 16.135], [4.712, 3.02, 12.959], [2.461, 7.888, 17.31], [9.881, 7.733, 11.896], [4.802, 3.92, 14.827], [9.022, 3.848, 16.62], [7.11, 1.713, 15.253], [0.242, 5.804, 18.297], [0.665, 0.153, 13.977], [3.322, 2.48, 15.804], [1.516, 7.455, 14.197], [1.349, 1.003, 11.887], [0.468, 4.071, 20.405], [5.338, 7.657, 16.796], [8.294, 2.194, 18.823], [1.253, 9.255, 15.5], [9.375, 7.38, 18.87], [3.102, 2.313, 18.862]]}, "run_times": ["melt and quench of 2 cells with the learned potential PET-MAD, 64 runs (174 atoms): 3,226 to 5,689 s each on 4 vCPUs (AMD EPYC, Intel Xeon).", "r²SCAN relaxation, 127 runs (174 atoms): 132 to 1,174 s each on 16 vCPUs (AMD EPYC, Intel Xeon).", "HSE06 single point, 4 runs (174 atoms): 539 to 1,012 s each on 16 vCPUs (AMD EPYC, Intel Xeon)."]}